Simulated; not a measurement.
{"formula": "In4SnTe7", "space_group": "Pmn2_1", "property": "effective masses", "method": {"name": "r²SCAN+rVV10 without spin–orbit coupling or phonons, as the bare bands' conductivity masses, averaged over each edge's carriers at 300 K", "program": "The DFT code and BoltzTraP2 26.3.1", "known_error": "In our tests against HSE06 with spin–orbit coupling, r²SCAN's mean masses were 8% off for the electrons of 12 semiconductors and 13% off for the holes of nine, which were mostly too light."}, "notes": ["A carrier's mass is the harmonic mean over directions.", "The distance to the next band is the least at one k-point, among the states within 0.1 eV of the edge.", "Spin–orbit coupling on its heavy atoms can change the masses markedly.", "Coordinates of k are in the reciprocal axes of the conventional cell.", "The remaining notes are on the crystal's structure and ground state.", "Without spin–orbit coupling, a narrow gap in r²SCAN+rVV10 of a compound of Sb, Te, Hg or Tl can be too wide as well as too narrow."], "structure": {"cell": {"a": 17.086, "b": 7.496, "c": 7.067}, "sites": [["In", "4b", 0.1246, 0.1599, 0], ["In", "4b", 0.2474, 0.6754, 0.0017], ["Sn", "2a", 0, 0.44, 0.5352], ["Te", "2a", 0, 0.3849, 0.1099], ["Te", "4b", 0.1124, 0.148, 0.5979], ["Te", "4b", 0.1126, 0.8205, 0.1426], ["Te", "4b", 0.2294, 0.6862, 0.6022]], "relaxed_in": "r²SCAN+rVV10", "starting_structure": "a calculated one from the Alexandria database"}, "values": {"electron_mass_mₑ": 0.49, "electron_masses_by_direction_mₑ": {"along b": 0.27, "along a": 0.63, "along c": 1.1}, "electron_density_of_states_mass_mₑ": 0.53, "effective_density_of_conduction_states_at_300_K_per_cm3": 9.7e+18, "conduction_bottom_at": "zone-boundary point k = (0, 0.5, 0)", "distance_to_the_next_conduction_band_eV": 0.19, "hole_mass_mₑ": 1.2, "hole_masses_by_direction_mₑ": {"along a": 0.85, "along c": 0.87, "along b": 14}, "hole_density_of_states_mass_mₑ": 2.0, "effective_density_of_valence_states_at_300_K_per_cm3": 7.3e+19, "valence_top_at": "zone-boundary point k = (0, 0.5, 0)", "distance_to_the_next_valence_band_eV": 0.0}, "ground_state": {"method": "r²SCAN+rVV10", "program": "dft", "energy_above_hull_meV_per_atom": 37, "magnetic_order": "none"}, "run_times": {"this_property": ["r²SCAN+rVV10 single point with band energies, 6 runs (24 atoms, 12 k-points): from 24 s (bands at 18 k-points) to 4.5 min (bands at 320 k-points) on 16 vCPUs (AMD EPYC), summing to 17 min.", "r²SCAN+rVV10 single point with band energies (24 atoms, 12 k-points, bands at 1 k-point): 24 s on 4 vCPUs (AMD EPYC).", "BoltzTraP2, band interpolation and Boltzmann transport (24 atoms, 8 bands, 474 irreducible k-points): 8 s on 4 vCPUs (AMD EPYC).", "Together these used 4.5 vCPU-hours."]}}